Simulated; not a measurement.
{"material": "amorphous Si₄₁C₃₁B₁₄N₁₄ at 2.341 g/cm³", "family": "covalent amorphous films", "design": {"base": "Si", "second": "C", "second_percent": 31, "third": "B", "third_percent": 14, "fourth": "N", "fourth_percent": 14, "packing": 87}, "nominal_atomic_percent": {"B": 14.0, "C": 31.0, "N": 14.0, "Si": 41.0}, "method": "One cell of this glass, which learned potentials quenched from the melt and DFT then relaxed. One cell's values scatter about the glass's. Springs hindered gas molecules from forming while it was hot, and where there is Si they also hinder any O from bonding to C or H. The density is an input. So fast a quench leaves far more dangling bonds than a real film has, and the composition may really crystallise or unmix. VASP then calculated the cells in r²SCAN+rVV10 at one k-point, without spin. A cell counts as relaxed if no force is over 0.15 eV/Å. A learned potential proposes how the ions follow a strain or a field, and directions in which it slides are pinned. That can leave one cell's modulus a fifth too high. The moduli are Voigt's averages, an upper bound. Neighbours are counted within 0.4 Å of the sum of their covalent radii but not across four-membered rings, and their means are over the atoms other than hydrogen. The mean bond length averages each kind of bond's median, and leaves out bonds to hydrogen. The formation energy is from the elements' crystals and molecules, whose runs had their own cutoff and k-meshes, with no correction. The electrons' responses are plain r²SCAN's. The spectrum is of independent electrons on a finer mesh, with the empty bands raised by HSE06's shift. The index is at 633 nm, from ε∞ in a finite field, with that spectrum's dispersion. A defect's absorption can pull a cell's index below √ε∞.", "check_against_measurements": {"summary": "Against measurements on deposited films, at their measured densities, this method's mean error, and its root-mean-square error in a change, were: Young's modulus 15% high and 31% (9 cases, and 4 with no value); index 31% high and 76% (10 cases, and 7 with no value); dielectric constant κ 4% low and 23% (13 cases, and 1 with no value). Over amorphous materials of all sorts, they were 1% high and 2% for 50 bond lengths, and 1% high and 13% for 53 coordination numbers. The index did no better than predicting no change. No formation energy or thermal conductivity was compared.", "properties": {"Young's modulus": {"bar": "missed, with an error in a change of 31%, against a bar of 22% and 143% for predicting no change", "least_change_taken_as_resolved": "37%"}, "dielectric constant κ": {"bar": "missed, with an error in a change of 23%, against a bar of 15% and 40% for predicting no change", "least_change_taken_as_resolved": "27%"}, "mean bond length": {"bar": "missed, with an error in a change of 2.7% among films, against a bar of 2% and 22% for predicting no change", "least_change_taken_as_resolved": "4%"}, "mean coordination number": {"bar": "missed, with an error in a change of 13% (15% among films), against a bar of 10% and 69% for predicting no change", "least_change_taken_as_resolved": "17%"}}, "failed": {"refractive index": "an error in a change of 76%, against a bar of 3.5% and 18% for predicting no change"}}, "atoms_in_the_cell": {"B": 14, "C": 31, "N": 14, "Si": 41}, "density_g_per_cm3": 2.341, "youngs_modulus_gpa": 181.776, "mean_coordination": 3.58, "mean_bond_length_angstrom": 1.86, "formation_energy_ev_per_atom": -0.032, "pressure_gpa": -8.621, "static_dielectric_constant": 11.246, "refractive_index": 2.782, "bulk_modulus_gpa": 96.615, "shear_modulus_gpa": 76.607, "electronic_dielectric_constant": 7.477, "hse06_gap_between_levels_at_gamma_ev": 0.892, "failures": [], "structure_from_the_learned_potential": {"cubic_cell_side_angstrom": 10.99, "positions_angstrom": {"B": [[3.681, 4.385, 9.461], [6.314, 6.546, 1.967], [1.097, 4.552, 8.964], [0.893, 0.305, 9.158], [7.471, 2.116, 10.218], [4.668, 6.255, 5.145], [6.285, 9.81, 8.233], [2.361, 0.166, 7.283], [5.891, 10.904, 3.676], [8.975, 10.298, 1.257], [4.93, 2.802, 9.547], [0.069, 7.912, 4.236], [3.27, 4.073, 4.844], [2.203, 2.446, 9.816]], "C": [[10.489, 2.376, 7.229], [6.158, 1.389, 3.215], [10.523, 3.837, 4.976], [10.538, 4.42, 9.46], [7.325, 1.034, 0.308], [3.717, 1.744, 10.096], [1.029, 5.142, 7.422], [8.11, 10.659, 10.965], [6.664, 5.032, 1.816], [4.416, 3.665, 8.195], [2.345, 2.988, 5.637], [4.553, 5.168, 10.454], [8.692, 5.048, 7.021], [7.74, 2.191, 5.863], [4.828, 7.785, 4.745], [2.836, 7.85, 6.97], [10.507, 10.649, 8.654], [1.308, 0.208, 6.288], [4.993, 9.987, 2.635], [6.18, 10.508, 5.193], [4.916, 10.474, 1.219], [10.132, 8.753, 3.42], [9.303, 10.603, 5.733], [3.851, 0.797, 7.205], [8.796, 5.885, 3.82], [7.87, 7.904, 5.577], [0.111, 1.086, 3.825], [5.958, 5.379, 5.432], [8.588, 2.884, 2.825], [3.322, 0.711, 4.146], [0.624, 6.82, 4.975]], "N": [[6.983, 7.643, 2.72], [6.329, 3.078, 10.057], [2.233, 10.527, 8.702], [7.667, 10.362, 7.841], [4.964, 7.103, 1.643], [5.514, 10.466, 9.331], [8.694, 0.001, 2.507], [4.205, 3.591, 3.808], [0.935, 1.69, 9.597], [3.354, 5.492, 5.317], [8.717, 1.895, 9.411], [2.237, 3.903, 9.621], [7.8, 5.298, 10.082], [5.706, 8.745, 7.441]], "Si": [[10.426, 5.55, 4.513], [3.999, 6.655, 0.283], [0.743, 3.545, 6.387], [1.682, 1.225, 4.846], [9.864, 10.655, 3.881], [2.087, 7.966, 10.752], [8.447, 4.7, 2.244], [9.463, 5.319, 10.836], [3.515, 2.571, 7.031], [3.671, 0.848, 0.895], [7.636, 0.397, 6.101], [8.864, 9.059, 6.732], [1.937, 8.68, 8.444], [5.374, 5.175, 7.364], [7.456, 5.063, 8.408], [5.806, 4.343, 3.806], [1.868, 9.926, 1.24], [6.276, 4.629, 10.915], [8.421, 7.71, 3.709], [4.007, 0.29, 8.968], [7.667, 1.376, 2.097], [3.352, 8.809, 5.361], [7.755, 5.984, 5.575], [7.172, 2.615, 4.213], [5.339, 8.228, 2.942], [1.995, 6.313, 6.223], [10.324, 2.6, 9.052], [10.532, 9.078, 1.509], [4.487, 7.495, 8.006], [4.304, 10.92, 5.613], [4.303, 1.927, 3.088], [6.183, 10.623, 10.956], [10.166, 2.554, 3.702], [3.098, 10.017, 3.292], [10.618, 0.455, 6.851], [10.269, 5.689, 7.988], [8.806, 0.1, 9.256], [10.639, 7.475, 10.766], [10.518, 8.65, 8.503], [9.108, 3.264, 6.345], [6.148, 8.683, 5.727]]}}, "structure_relaxed_by_dft": {"cubic_cell_side_angstrom": 10.99, "positions_angstrom": {"B": [[3.726, 4.352, 9.454], [6.322, 6.557, 1.949], [1.13, 4.54, 8.958], [0.897, 0.299, 9.179], [7.527, 2.15, 10.186], [4.652, 6.271, 5.139], [6.288, 9.827, 8.236], [2.351, 0.13, 7.28], [5.855, 10.894, 3.667], [8.951, 10.317, 1.278], [4.968, 2.786, 9.493], [0.04, 7.913, 4.252], [3.269, 4.083, 4.856], [2.226, 2.453, 9.814]], "C": [[10.515, 2.36, 7.225], [6.117, 1.39, 3.21], [10.533, 3.83, 4.982], [10.579, 4.428, 9.479], [7.322, 1.102, 0.293], [3.74, 1.746, 10.084], [1.044, 5.11, 7.42], [8.109, 10.691, 10.978], [6.642, 5.027, 1.839], [4.465, 3.611, 8.166], [2.36, 2.969, 5.643], [4.592, 5.187, 10.393], [8.682, 5.009, 7.054], [7.716, 2.196, 5.875], [4.816, 7.778, 4.725], [2.846, 7.845, 7.005], [10.521, 10.638, 8.67], [1.306, 0.168, 6.282], [4.972, 9.993, 2.646], [6.168, 10.512, 5.191], [4.872, 10.461, 1.185], [10.095, 8.76, 3.437], [9.297, 10.608, 5.744], [3.836, 0.771, 7.201], [8.769, 5.87, 3.858], [7.861, 7.905, 5.605], [0.112, 1.086, 3.824], [5.925, 5.387, 5.452], [8.561, 2.884, 2.861], [3.307, 0.709, 4.133], [0.597, 6.818, 5.001]], "N": [[6.991, 7.642, 2.72], [6.413, 3.14, 9.921], [2.234, 10.513, 8.704], [7.673, 10.354, 7.836], [4.994, 7.129, 1.575], [5.534, 10.491, 9.324], [8.649, 0.01, 2.531], [4.187, 3.592, 3.805], [0.955, 1.695, 9.598], [3.344, 5.499, 5.319], [8.764, 1.904, 9.397], [2.272, 3.902, 9.6], [7.84, 5.314, 10.1], [5.708, 8.743, 7.455]], "Si": [[10.393, 5.549, 4.561], [4.081, 6.774, 0.134], [0.755, 3.537, 6.395], [1.688, 1.23, 4.86], [9.837, 10.663, 3.901], [2.069, 7.973, 10.722], [8.442, 4.694, 2.28], [9.51, 5.334, 10.834], [3.542, 2.546, 7.009], [3.662, 0.857, 0.871], [7.624, 0.401, 6.096], [8.848, 9.078, 6.768], [1.867, 8.669, 8.437], [5.38, 5.133, 7.385], [7.44, 4.881, 8.465], [5.788, 4.354, 3.78], [1.83, 9.98, 1.178], [6.311, 4.664, 10.908], [8.405, 7.704, 3.751], [4.0, 0.275, 8.971], [7.634, 1.397, 2.095], [3.338, 8.799, 5.37], [7.736, 5.981, 5.615], [7.138, 2.609, 4.223], [5.336, 8.237, 2.912], [1.992, 6.301, 6.245], [10.372, 2.596, 9.048], [10.52, 9.1, 1.532], [4.542, 7.491, 8.07], [4.297, 10.909, 5.61], [4.263, 1.924, 3.055], [6.185, 10.666, 10.978], [10.169, 2.557, 3.696], [3.08, 10.012, 3.268], [10.622, 0.437, 6.878], [10.293, 5.744, 8.001], [8.836, 0.101, 9.274], [10.627, 7.521, 10.775], [10.475, 8.561, 8.505], [9.119, 3.247, 6.355], [6.144, 8.685, 5.725]]}}, "run_times": ["melt and quenches on learned NEPs in LAMMPS, and an anneal on PET-MAD-S 1.6, 6 runs (100 atoms): 2,702 to 6,908 s each on 4 vCPUs (AMD EPYC, Intel Xeon).", "r²SCAN+rVV10 relaxation in VASP, 6 runs (100 atoms): 336 to 896 s each on 16 vCPUs (AMD EPYC, Intel Xeon).", "r²SCAN response to a field in VASP, with no result: 79 s on 16 vCPUs (AMD EPYC).", "r²SCAN+rVV10 elastic constants in VASP, 6 runs (100 atoms): 573 to 1,145 s each on 16 vCPUs (AMD EPYC, Intel Xeon).", "HSE06 levels in VASP, 4 runs (100 atoms): 50 to 156 s each on 16 vCPUs (AMD EPYC, Intel Xeon).", "r²SCAN optical spectrum in VASP, 4 runs (100 atoms): 303 to 480 s each on 16 vCPUs (AMD EPYC, Intel Xeon).", "r²SCAN response to a field in VASP, 3 runs (100 atoms): 1,214 to 3,674 s each on 16 vCPUs (AMD EPYC, Intel Xeon).", "r²SCAN+rVV10 force constants in VASP, 3 runs (100 atoms): 640 to 1,849 s each on 16 vCPUs (AMD EPYC).", "r²SCAN response to a field in VASP (again, by damped steps, as the Born charges had missed their sum rule) (100 atoms): 5,082 s on 16 vCPUs (AMD EPYC)."]}